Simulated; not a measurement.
{"formula": "Gd3Y5O12", "space_group": "P1", "property": "vacancy", "of": {"defect": "Y vacancy", "site": ["Y", "1a", 0.9677, 0.1849, 0.7171], "charge": 0}, "method": {"name": "r²SCAN supercell, relaxed in a fixed cell", "program": "dft", "known_error": "In 25 pure metals the vacancy's energy was 0.3 eV from the measured one on average and up to 1.1 eV off, and five vacancies other than O's in compounds with a gap were 0.2 to 1.1 eV too low; no alloy or metallic compound was checked, and of magnetic compounds only two oxides, whose O vacancies were 0.3 and 0.9 eV too high."}, "notes": ["It is in a ferrimagnetic supercell of 80 atoms that repeats every 10.7 Å.", "In the compound the chemical potential of Y is at most its element's, and wherever it is lower, the vacancy costs less by as much.", "Only the neutral defect was calculated, though in a crystal with a gap a charged one may cost less.", "An element's sites are numbered in the order in which the structure lists them.", "The remaining notes are on the crystal's structure and ground state.", "The gap in r²SCAN is typically 20 to 30% too narrow, by our tests.", "r²SCAN can choose the wrong magnetic order, or give one to a crystal that really has none."], "caution": "Some of these results are doubtful; see the notes after them.", "values": {"formation_energy_with_its_atom_put_in_its_element_eV": 13.68, "the_same_with_no_atom_moved_eV": 15.52, "element_as": "hcp Y (space group P6_3/mmc, ferromagnetic in r²SCAN, unlike the real metal; the moments lower that metal by about 40 meV per Y atom)", "change_of_net_moment_muB": -1.0}, "structure": {"cell": {"a": 9.242, "b": 9.25, "c": 9.251, "alpha": 109.49, "beta": 109.4, "gamma": 109.46}, "sites": [["Gd", "1a", 0, 0, 0], ["Gd", "1a", 0.0315, 0.7498, 0.2182], ["Gd", "1a", 0.2193, 0.968, 0.6878], ["Gd", "1a", 0.2836, 0.4677, 0.2509], ["Gd", "1a", 0.5017, 0.9365, 0.4358], ["Gd", "1a", 0.7816, 0.4668, 0.7489], ["Y", "1a", 0.0005, 0.4988, 0.5008], ["Y", "1a", 0.2492, 0.219, 0.4696], ["Y", "1a", 0.2513, 0.7161, 0.967], ["Y", "1a", 0.4679, 0.6848, 0.7191], ["Y", "1a", 0.4998, 0.4355, 0.936], ["Y", "1a", 0.5346, 0.2509, 0.2185], ["Y", "1a", 0.7171, 0.9681, 0.1848], ["Y", "1a", 0.7506, 0.2182, 0.9693], ["Y", "1a", 0.7508, 0.7173, 0.4668], ["Y", "1a", 0.9677, 0.1849, 0.7171], ["O", "1a", 0.0135, 0.7483, 0.9559], ["O", "1a", 0.0193, 0.2598, 0.9973], ["O", "1a", 0.0234, 0.4458, 0.7276], ["O", "1a", 0.2085, 0.4463, 0.4598], ["O", "1a", 0.2198, 0.2313, 0.7098], ["O", "1a", 0.2404, 0.6764, 0.1947], ["O", "1a", 0.2615, 0.7568, 0.7401], ["O", "1a", 0.2848, 0.2071, 0.2322], ["O", "1a", 0.2928, 0.993, 0.4801], ["O", "1a", 0.479, 0.9878, 0.2031], ["O", "1a", 0.4826, 0.178, 0.9399], ["O", "1a", 0.4907, 0.6862, 0.9797], ["O", "1a", 0.5144, 0.4899, 0.198], ["O", "1a", 0.5178, 0.4565, 0.6966], ["O", "1a", 0.5252, 0.7288, 0.5132], ["O", "1a", 0.7109, 0.1861, 0.7007], ["O", "1a", 0.7158, 0.9476, 0.9265], ["O", "1a", 0.7397, 0.4783, 0.4969], ["O", "1a", 0.7634, 0.9573, 0.4358], ["O", "1a", 0.7785, 0.4862, 0.0097], ["O", "1a", 0.7939, 0.2497, 0.2393], ["O", "1a", 0.9784, 0.704, 0.4271], ["O", "1a", 0.9795, 0.9812, 0.2416], ["O", "1a", 0.9859, 0.9454, 0.7349]], "relaxed_in": "r²SCAN", "starting_structure": "a calculated one from the Materials Project"}, "ground_state": {"method": "r²SCAN", "program": "dft", "energy_above_hull_meV_per_atom": 1, "magnetic_order": "ferrimagnetic", "kind_of_order_is_decided_in_this_method": false}, "notes_on_the_results": {"notes": ["Of the sites that DFT relaxed, the cheapest is Y10.", "Relaxing moves the nearest atoms: 6 O by between 0.23 Å inwards and 0.37 Å outwards. That counts only the distance from the site, and the whole move is up to 0.93 Å. The distances that shorten by 0.4 Å or more, to under 3.6 Å, are 1 O–O from 3.10 to 1.33 Å, 4 O–Y from 4.20 to 3.47 Å, 2 O–Y from 4.01 to 3.46 Å and 3 O–O from 3.51 to 3.07 Å.", "The crystal's gap in r²SCAN is 4.24 eV, and the vacancy leaves 1.0 empty states in it, about 1.2 eV above the valence band. Its filled levels lie up to about 0.2 eV above the valence band.", "Many real oxides, nitrides and halides trap a hole on one or two anions beside a cation's vacancy, and a functional without exact exchange tends to spread it. So such a vacancy's empty levels may lie much deeper in the gap, and nothing here shows that it is a shallow acceptor.", "A learned potential (PET-OMat) gave DFT its first guesses. It also pushed the atoms around this vacancy to look for other minima, and the lowest that it reached in that way led DFT to the form that counts. Such a search can miss a still lower one. 24 further starting structures for DFT, on three of the sites, had a new bond between two of the vacancy's anions, or one anion moved into the empty site. Those gave no clearly lower form. Also relaxed: Y5 from a pushed guess, 0.12 eV higher (its largest move is O's 0.99 Å and its shortest new contact is O–O at 1.33 Å); Y1 from a pushed guess, 0.12 eV higher (its largest move is O's 1.00 Å and its shortest new contact is O–O at 1.33 Å); Y7 from a pushed guess, 0.13 eV higher (its largest move is O's 0.97 Å and its shortest new contact is O–O at 1.33 Å); Y6 from a pushed guess, 0.16 eV higher; Y4 from a pushed guess, 0.19 eV higher; Y10 from a starting structure with bonded anions, 0.87 eV higher; Y5 from a starting structure with bonded anions, 0.88 eV higher; Y1 from a starting structure with bonded anions, 0.91 eV higher; Y10 from its first guess, 0.94 eV higher; Y8, 0.94 eV higher; Y5 from a starting structure with bonded anions, 0.95 eV higher; Y3, 0.95 eV higher; and 23 more.", "The remaining notes are on the crystal's structure and ground state.", "The magnetic order is undecided, since the lowest states are too close to rank with confidence.", "The gap depends on the order: in r²SCAN and on the same k-points, another state, with opposed spins and no net moment, has a gap that is 0.06 eV wider."]}, "run_times": {"this_property": ["The learned potential PET-OMat, relaxations of a supercell with a vacancy (79 atoms, 10 defect positions): 2.7 min on 16 vCPUs (AMD EPYC).", "r²SCAN relaxation in a fixed cell, 47 runs (4 k-points, spin-polarised): from 49 s (79 atoms, 9 steps) to 6.0 min (79 atoms, 17 steps) on 16 vCPUs, summing to 1.9 h.", "r²SCAN relaxation in a fixed cell, 4 runs (79 atoms, 4 k-points, spin-polarised): from 9 s (12 steps) to 11 s (18 steps) on one H100 GPU, summing to 42 s.", "r²SCAN single point, 23 runs (spin-polarised): from 66 s (40 atoms, 2×2×2 k-mesh) to 12 min (79 atoms, 4 k-points) on 4 vCPUs, summing to 63 min.", "r²SCAN single point, 10 runs (79 atoms, spin-polarised): from 22 s (4 k-points) to 2.4 min (16 k-points) on 16 vCPUs, summing to 11 min.", "Together these used 38 vCPU-hours and 42 s of an H100.", "Its runs, timed or not, include those on the perfect crystal, but not any shared ones behind its element's energy."]}}